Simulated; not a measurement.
{"material": "Fm-3m YH₂(111) on Fm-3m TaN(100)", "family": "joints between two conductors", "design": {"substrate": "TaN Fm-3m", "film": "YH2", "fit": 1}, "method": "One abrupt interface between two stoichiometric slabs in vacuum, at 0 K, with the film strained to the substrate. Indices are on the axes of each space group's standard setting. Each crystal was relaxed beforehand in r²SCAN+rVV10 in VASP. The learned potential PET-MAD ranked its faces and endings, and with D3 chose the arrangement, and but for magnetic metals and some other magnets set the film's thinning and inner displacements and each slab's far face, which DFT holds as they are. r²SCAN+rVV10 in our DFT code (PAW, 480 eV, dipole correction) relaxed up to 6 Å on each side of the interface, and the same atoms of each slab alone, for up to three pairs of endings. The values are those of the pair with the highest work of separation less the cost of its two cuts, which is the potential's less what the bare slabs gain in DFT.", "check_against_measurements": {"summary": "The works were compared with published values for 30 pairs. The 6 pairs of solid elements, whose values rest on estimated surface energies, were 0.27 J/m² off (root mean square), but the 24 of a metal on a carbide, nitride or boride, mostly measured as liquid drops and then raised by 28% (the median by which the solid metals' calculated surface energies exceed their liquids' measured surface tensions), were 1.3 J/m² too high on average, and their differences hardly beat predicting none (1.15 against 1.26 J/m²). The work functions of 41 faces, nearly all of elements, were 0.31 eV off, and 0.11 eV too low on average. Works between other compounds, and the distance, are unchecked. About a fifth of the library was added after this comparison: most of its magnets, ordered alloys and semimetals, every crystal of over 24 atoms, and those with Pr, Nd or a noble gas.", "properties": {"work of separation": {"bar": "missed, with an error in a change of 1.18 J/m², against a bar of 0.45 and 1.44 for predicting no change", "least_change_taken_as_resolved": "1.45 J/m²"}, "contact potential": {"bar": "missed, with an error in a change of 0.41 eV, against a bar of 0.30 and 0.82 for predicting no change", "least_change_taken_as_resolved": "0.45 eV"}}}, "warnings": ["Nothing tests how far the two crystals would react in time, or whether this interface could be grown. Other faces, endings or oxygen contents can give very different values."], "caution": "Some of these results are doubtful; see the notes after them.", "substrate": {"formula": "TaN", "space_group": "Fm-3m", "lattice_lengths_A": [4.389, 4.389, 4.389], "face": "(100)", "cells_in_the_ending": 1, "outer_planes_before_relaxing": "TaN, TaN at 2.2 Å", "on_the_relaxed_bare_face": "each element's outermost atom lies at a depth of 0.0 Å for N and 0.4 Å for Ta", "bare_work_function_eV": 3.07}, "film": {"formula": "YH2", "space_group": "Fm-3m", "lattice_lengths_A": [5.192, 5.192, 5.192], "face": "(111)", "cells_in_the_ending": 1, "outer_planes_before_relaxing": "H, Y at 0.7 Å, H at 1.5 Å, H at 3.0 Å", "on_the_relaxed_bare_face": "each element's outermost atom lies at a depth of 0.0 Å for H and 1.0 Å for Y", "note": "The lattice lengths are the unstrained crystal's, and the bare levels the strained film's.", "bare_work_function_eV": 2.93}, "fit": "5 cells of YH₂(111) on 6 of TaN(100), with [1-21] along [011], in 57.8 Å² and 132 atoms; the film is strained by +1.4% and −2.4% in the plane and +0.2% along its normal", "values": {"work_of_separation_J_per_m2": 2.18, "shortest_distance_across_A": 1.9, "contact_potential_eV": -0.14}, "standard_errors": {}, "definitions": {"work_of_separation_J_per_m2": "The energy to part the interface into two relaxed slabs, with the film still strained.", "shortest_distance_across_A": "The shortest distance between an atom of the substrate and one of the film.", "contact_potential_eV": "The film's work function less the substrate's, on the bare faces that join."}, "search": ["the learned potential PET-MAD, with D3's dispersion, relaxed 32 placings, and has a work of separation of 2.02 J/m² for this one", "TaN ends, before relaxing and in one cell of its face, in TaN, TaN at 2.2 Å", "YH₂ ends, before relaxing and in one cell of its face, in H, Y at 0.7 Å, H at 1.5 Å, H at 3.0 Å"], "other_endings": [], "bonding": "shortest distance across 1.90 Å (H–Ta, the film's atom first); contacts within 1.17 times their covalent radii and 0.7 Å of both atoms' shortest: H–Ta 6.9 per nm² at 1.90–1.98 Å, Y–N 12.1 per nm² at 2.37–3.02 Å, Y–Ta 3.5 per nm² at 3.10 Å", "structure": {"cell_A": [[-6.206, 0.0, 0.0], [-3.103, -9.309, 0.0], [0.0, 0.0, 38.4]], "symbols": "Ta N Ta N Ta N Ta N Ta N Ta N Ta N Ta N Ta N Ta N Ta N Ta N Ta N Ta N Ta N Ta N Ta N Ta N Ta N Ta N Ta N Ta N Ta N Ta N Ta N Ta N Ta N Ta N Ta N Ta N Ta N Ta N Ta N Ta N Ta N Ta N H Y H H Y H H Y H H Y H H Y H H Y H H Y H H Y H H Y H H Y H H Y H H Y H H Y H H Y H H Y H H Y H H Y H H Y H H Y H H Y H", "substrate_atoms": 72, "positions_from_the_learned_potential_A": [[-4.93, -4.76, 7.64], [-6.48, -6.31, 7.28], [-6.44, -6.28, 9.56], [-4.89, -4.73, 9.82], [-4.95, -4.74, 12.03], [-6.51, -6.3, 11.82], [-6.35, -6.32, 14.02], [-4.95, -4.62, 14.31], [-4.94, -4.65, 16.52], [-6.37, -6.34, 16.24], [-6.37, -6.23, 18.5], [-4.85, -4.71, 18.77], [-4.93, -1.66, 7.64], [-6.48, -3.2, 7.28], [-6.44, -3.18, 9.56], [-4.89, -1.63, 9.82], [-4.95, -1.64, 12.03], [-6.51, -3.2, 11.82], [-6.5, -3.09, 14.03], [-4.79, -1.68, 14.29], [-4.81, -1.64, 16.5], [-6.5, -3.07, 16.25], [-6.38, -3.19, 18.51], [-4.92, -1.57, 18.7], [-1.83, -4.76, 7.64], [-3.38, -6.31, 7.28], [-3.34, -6.28, 9.56], [-1.79, -4.73, 9.82], [-1.84, -4.74, 12.03], [-3.4, -6.3, 11.82], [-3.39, -6.18, 14.03], [-1.69, -4.78, 14.31], [-1.71, -4.76, 16.54], [-3.39, -6.18, 16.25], [-3.41, -6.26, 18.49], [-1.81, -4.7, 18.79], [-1.83, -1.66, 7.64], [-3.38, -3.2, 7.28], [-3.34, -3.18, 9.56], [-1.79, -1.63, 9.82], [-1.84, -1.64, 12.03], [-3.4, -3.2, 11.82], [-3.25, -3.23, 14.03], [-1.85, -1.52, 14.28], [-1.85, -1.54, 16.49], [-3.24, -3.22, 16.25], [-3.42, -3.15, 18.49], [-1.73, -1.69, 18.66], [-4.93, -7.86, 7.64], [-3.38, -0.1, 7.28], [-3.34, -0.08, 9.56], [-4.89, -7.83, 9.82], [-4.95, -7.85, 12.03], [-3.4, -0.09, 11.82], [-6.5, -9.29, 14.02], [-4.79, -7.88, 14.29], [-4.82, -7.89, 16.5], [-6.52, -9.27, 16.22], [-3.28, -0.15, 18.48], [-4.91, -7.86, 18.7], [-8.04, -7.86, 7.64], [-0.28, -0.1, 7.28], [-0.24, -0.08, 9.56], [-8.0, -7.83, 9.82], [-8.05, -7.85, 12.03], [-0.3, -0.09, 11.82], [-0.15, -0.12, 14.02], [-8.06, -7.71, 14.29], [-8.06, -7.75, 16.5], [-0.16, -0.13, 16.22], [-3.25, -9.25, 18.49], [-7.92, -7.72, 18.69], [-7.16, -8.44, 31.12], [-5.08, -8.44, 30.18], [-3.0, -0.99, 29.5], [-5.07, -8.44, 27.99], [-2.99, -1.0, 27.21], [-7.1, -8.44, 26.46], [-2.98, -0.99, 24.96], [-7.1, -8.45, 24.19], [-5.01, -8.43, 23.45], [-7.13, -8.44, 21.94], [-4.98, -8.3, 21.2], [-3.12, -0.51, 20.33], [-0.96, -0.99, 31.12], [-5.08, -1.0, 30.18], [-6.1, -2.85, 29.5], [-5.07, -1.0, 27.99], [-6.09, -2.86, 27.21], [-0.89, -1.0, 26.46], [-6.08, -2.86, 24.96], [-0.89, -1.0, 24.19], [-5.01, -1.01, 23.45], [-0.93, -1.01, 21.93], [-4.98, -1.15, 21.2], [-6.13, -3.03, 20.44], [-7.16, -4.71, 31.12], [-5.08, -4.72, 30.18], [-6.1, -6.58, 29.5], [-5.07, -4.72, 27.99], [-6.09, -6.58, 27.21], [-7.1, -4.72, 26.46], [-6.08, -6.59, 24.96], [-7.06, -4.73, 24.21], [-4.97, -4.72, 23.48], [-6.96, -4.73, 21.96], [-4.86, -4.72, 21.21], [-6.13, -6.41, 20.43], [-4.06, -2.85, 31.12], [-1.98, -2.86, 30.18], [-3.0, -4.72, 29.5], [-1.97, -2.86, 27.99], [-2.99, -4.72, 27.21], [-4.0, -2.86, 26.46], [-2.96, -4.72, 24.96], [-3.99, -2.85, 24.25], [-1.9, -2.88, 23.45], [-3.97, -2.84, 22.05], [-1.9, -2.91, 21.22], [-2.83, -4.73, 21.92], [-4.06, -6.57, 31.12], [-8.19, -6.58, 30.18], [-3.0, -8.44, 29.5], [-8.18, -6.58, 27.99], [-2.99, -8.45, 27.21], [-4.0, -6.58, 26.46], [-2.98, -8.46, 24.96], [-3.98, -6.6, 24.25], [-8.11, -6.57, 23.45], [-3.97, -6.61, 22.05], [-8.11, -6.55, 21.22], [-3.09, -8.9, 20.35]], "relaxed_positions_A": [[-4.93, -4.76, 7.64], [-6.48, -6.31, 7.28], [-6.44, -6.28, 9.56], [-4.89, -4.73, 9.82], [-4.95, -4.74, 12.03], [-6.51, -6.3, 11.82], [-6.23, -6.05, 14.02], [-4.69, -4.51, 14.34], [-4.71, -4.55, 16.56], [-6.28, -6.13, 16.31], [-6.23, -6.06, 18.51], [-4.75, -4.54, 18.91], [-4.93, -1.66, 7.64], [-6.48, -3.2, 7.28], [-6.44, -3.18, 9.56], [-4.89, -1.63, 9.82], [-4.95, -1.64, 12.03], [-6.51, -3.2, 11.82], [-6.22, -2.96, 14.01], [-4.67, -1.41, 14.29], [-4.63, -1.44, 16.51], [-6.29, -2.97, 16.32], [-6.24, -3.02, 18.51], [-4.79, -1.39, 18.75], [-1.83, -4.76, 7.64], [-3.38, -6.31, 7.28], [-3.34, -6.28, 9.56], [-1.79, -4.73, 9.82], [-1.84, -4.74, 12.03], [-3.4, -6.3, 11.82], [-3.12, -6.04, 14.0], [-1.57, -4.51, 14.34], [-1.63, -4.57, 16.58], [-3.18, -6.1, 16.25], [-3.26, -6.0, 18.53], [-1.65, -4.51, 18.91], [-1.83, -1.66, 7.64], [-3.38, -3.2, 7.28], [-3.34, -3.18, 9.56], [-1.79, -1.63, 9.82], [-1.84, -1.64, 12.03], [-3.4, -3.2, 11.82], [-3.11, -2.96, 14.01], [-1.58, -1.41, 14.28], [-1.74, -1.44, 16.49], [-3.14, -3.04, 16.23], [-3.32, -3.03, 18.55], [-1.59, -1.52, 18.68], [-4.93, -7.86, 7.64], [-3.38, -0.1, 7.28], [-3.34, -0.08, 9.56], [-4.89, -7.83, 9.82], [-4.95, -7.85, 12.03], [-3.4, -0.09, 11.82], [-6.22, -9.14, 14.0], [-4.67, -7.6, 14.3], [-4.67, -7.72, 16.51], [-6.31, -9.09, 16.22], [-3.12, -0.02, 18.47], [-4.76, -7.67, 18.74], [-8.04, -7.86, 7.64], [-0.28, -0.1, 7.28], [-0.24, -0.08, 9.56], [-8.0, -7.83, 9.82], [-8.05, -7.85, 12.03], [-0.3, -0.09, 11.82], [-0.02, 0.13, 14.01], [-7.79, -7.6, 14.29], [-7.95, -7.68, 16.51], [-0.07, -0.02, 16.23], [-3.11, -9.04, 18.48], [-7.78, -7.54, 18.71], [-7.08, -8.28, 31.14], [-5.0, -8.29, 30.2], [-2.91, -0.84, 29.51], [-4.99, -8.29, 28.0], [-2.9, -0.85, 27.23], [-7.02, -8.29, 26.48], [-2.89, -0.83, 24.99], [-7.01, -8.3, 24.2], [-4.91, -8.28, 23.45], [-7.01, -8.32, 21.94], [-4.86, -8.12, 21.19], [-3.0, -0.32, 20.34], [-0.87, -0.83, 31.14], [-5.0, -0.84, 30.2], [-6.02, -2.7, 29.51], [-4.99, -0.84, 28.0], [-6.0, -2.71, 27.23], [-0.81, -0.84, 26.48], [-6.01, -2.7, 24.99], [-0.81, -0.84, 24.2], [-4.91, -0.86, 23.45], [-0.81, -0.82, 21.92], [-4.86, -1.01, 21.18], [-6.02, -2.85, 20.47], [-7.08, -4.56, 31.14], [-5.0, -4.57, 30.2], [-6.02, -6.43, 29.51], [-4.99, -4.57, 28.0], [-6.0, -6.43, 27.23], [-7.02, -4.57, 26.48], [-6.01, -6.44, 24.99], [-6.96, -4.57, 24.26], [-4.86, -4.57, 23.53], [-6.89, -4.57, 21.97], [-4.79, -4.56, 21.28], [-6.02, -6.25, 20.47], [-3.98, -2.7, 31.14], [-1.9, -2.7, 30.2], [-2.91, -4.56, 29.51], [-1.89, -2.7, 28.0], [-2.9, -4.57, 27.23], [-3.91, -2.71, 26.48], [-2.87, -4.57, 24.97], [-3.91, -2.67, 24.29], [-1.81, -2.73, 23.46], [-3.88, -2.7, 22.08], [-1.81, -2.72, 21.23], [-2.74, -4.58, 21.76], [-3.98, -6.42, 31.14], [-8.1, -6.43, 30.2], [-2.91, -8.29, 29.51], [-8.09, -6.43, 28.0], [-2.9, -8.29, 27.23], [-3.91, -6.43, 26.48], [-2.89, -8.31, 24.99], [-3.91, -6.47, 24.29], [-8.02, -6.41, 23.46], [-3.87, -6.44, 22.07], [-8.01, -6.43, 21.23], [-2.98, -8.75, 20.37]], "largest_force_eV_per_A": 0.078}, "notes_on_the_results": {"warnings": ["The joined cell has rearranged, moving an atom of H in YH₂ by 1.3 Å, and another search could end elsewhere."]}, "run_times": ["structure search with the learned potential PET-MAD and D3 (132 atoms): 217 s on 16 vCPUs (AMD EPYC).", "r²SCAN+rVV10 relaxation of a slab in our DFT code, 4 runs (60 to 132 atoms): 35 to 664 s each on 16 vCPUs (AMD EPYC).", "r²SCAN+rVV10 single point of a slab in our DFT code, 3 runs (60 to 132 atoms): 50 to 315 s each on 16 vCPUs (AMD EPYC)."]}